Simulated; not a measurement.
{"formula": "VPd6Cu2", "space_group": "C2/m", "property": "Bader charges", "method": {"name": "r²SCAN, with Bader's analysis of the density", "program": "our DFT code", "known_error": "In our tests on over 100 crystals, our DFT code's and VASP's mean charges of an element differed by 0.01 e in the median, and by about 0.3 e at most, in perchlorates, where our DFT code's match a calculation with all the electrons."}, "notes": ["Sites are numbered by element in the order of the structure's list, and are given only where an element's atoms differ by 0.05 e or more.", "A Bader charge is not an oxidation state: in a salt it's usually smaller, and in an alloy it also counts how the atoms share the space.", "Our own script averages the atoms' charges, and gives any maximum of the density on a bond between two like atoms of a non-metal or metalloid to those atoms.", "Electrons between the atoms, as in an electride, count as an atom's unless the density has a maximum there.", "The remaining notes are on the crystal's structure and ground state.", "r²SCAN can give a metal moments that are too large, or that the real one lacks, and can choose the wrong order."], "values": {"mean_charges_e": {"V": 1.3, "Pd": -0.27, "Cu": 0.16}, "charges_of_unlike_sites_e": {"Pd1": -0.25, "Pd2": -0.12, "Pd3": -0.44}, "mean_basin_volumes_Å3": {"V": 9.8, "Pd": 15.6, "Cu": 11.5}}, "structure": {"cell": {"a": 8.419, "b": 3.914, "c": 7.992, "beta": 105.91}, "sites": [["V", "2a", 0, 0, 0], ["Pd", "4i", 0.0037, 0, 0.318], ["Pd", "4i", 0.3348, 0, 0.4446], ["Pd", "4i", 0.3381, 0, 0.1039], ["Cu", "4i", 0.3272, 0, 0.7742]], "relaxed_in": "r²SCAN", "starting_structure": "a calculated one from the Alexandria database"}, "ground_state": {"method": "r²SCAN", "program": "our DFT code", "energy_above_hull_meV_per_atom": 30, "magnetic_order": "antiferromagnetic"}, "run_times": {"this_property": ["Our DFT code, r²SCAN single point with Bader charges (18 atoms, 378 k-points, spin-polarised): 5.4 min on 16 vCPUs (AMD EPYC)."]}}